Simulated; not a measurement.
{"formula": "C10H8O5", "space_group": "P-1", "property": "effective masses", "method": {"name": "r²SCAN+rVV10 without spin–orbit coupling or phonons, as the bare bands' conductivity masses, averaged over each edge's carriers at 300 K", "program": "The DFT code and BoltzTraP2 26.3.1"}, "notes": ["A carrier's mass is the harmonic mean over directions.", "The distance to the next band is the least at one k-point, among the states within 0.1 eV of the edge.", "A density-of-states mass gives the effective density of states at 300 K, and can lie under the conductivity mass where a band isn't parabolic.", "Values are capped at 50 mₑ. A heavier mass is only rough, and the interpolation's noise can make it far too light.", "Coordinates of k are in the reciprocal axes of the conventional cell.", "The remaining notes are on the crystal's structure and ground state.", "In a crystal of molecules, the gap in r²SCAN+rVV10 was typically 35 to 45% narrower than by G₀W₀ in our tests."], "values": {"electron_mass_mₑ": 7.2, "electron_masses_by_direction_mₑ": {"at 7° from a": 3.3, "at 7° from b": 10, "at 2° from the normal to the ab plane": "over 50"}, "electron_density_of_states_mass_mₑ": 6.1, "effective_density_of_conduction_states_at_300_K_per_cm3": 3.8e+20, "conduction_bottom_at": "zone-boundary point k = (0, 0.5, 0)", "distance_to_the_next_conduction_band_eV": 0.02, "hole_mass_mₑ": 21, "hole_masses_by_direction_mₑ": {"along a": 7.6, "at 8° from the normal to the ac plane": "over 50", "at 4° from the normal to the ab plane": "over 50"}, "hole_density_of_states_mass_mₑ": 15, "effective_density_of_valence_states_at_300_K_per_cm3": 1.5e+21, "valence_top_at": "Γ", "distance_to_the_next_valence_band_eV": 0.02}, "structure": {"cell": {"a": 3.579, "b": 9.751, "c": 13.231, "alpha": 92.53, "beta": 95.18, "gamma": 104.15}, "sites": [["C", "2i", -0.0054, 0.0989, 0.3301], ["C", "2i", 0.0362, 0.2298, 0.3834], ["C", "2i", 0.0658, 0.9518, 0.1793], ["C", "2i", 0.0783, 0.7634, 0.5171], ["C", "2i", 0.1095, 0.0929, 0.2325], ["C", "2i", 0.1781, 0.7571, 0.4328], ["C", "2i", 0.1948, 0.3544, 0.3373], ["C", "2i", 0.267, 0.2167, 0.1869], ["C", "2i", 0.3098, 0.3474, 0.2396], ["C", "2i", 0.5071, 0.5218, 0.8077], ["H", "2i", 0.0434, 0.372, 0.9397], ["H", "2i", 0.1235, 0.9986, 0.6349], ["H", "2i", 0.1992, 0.8543, 0.0653], ["H", "2i", 0.2449, 0.6478, 0.9769], ["H", "2i", 0.2321, 0.4562, 0.3783], ["H", "2i", 0.2651, 0.7508, 0.3582], ["H", "2i", 0.3539, 0.211, 0.1111], ["H", "2i", 0.369, 0.3188, 0.7864], ["O", "2i", 0.1569, 0.6978, 0.0318], ["O", "2i", 0.1073, 0.1571, 0.785], ["O", "2i", 0.23, 0.955, 0.0948], ["O", "2i", 0.3508, 0.5225, 0.8867], ["O", "2i", 0.5193, 0.4047, 0.7568]], "relaxed_in": "r²SCAN+rVV10", "starting_structure": "a measured one from the Crystallography Open Database"}, "ground_state": {"method": "r²SCAN+rVV10", "program": "dft", "energy_above_hull_meV_per_atom": 240, "magnetic_order": "none"}, "notes_on_the_results": {"notes": ["Electrons, whose edge lies at the zone-boundary point k = (0, 0.5, 0): 3.34 mₑ at 7° from a, 10.0 at 7° from b and 62 at 2° from the normal to the ab plane, with a harmonic mean of 7.22. Their density-of-states mass, with all bands and valleys, is 6.15 mₑ. At the edge's own wavevector, the next band lies 0.06 eV higher. Among the states within 0.1 eV of the edge, that vertical distance falls to about 0.02 eV.", "The valence band comes within 0.02 eV of its top at the zone-boundary point k = (0, 0.5, 0) too.", "Holes, whose edge lies at Γ: 7.62 mₑ along a, 150 at 8° from the normal to the ac plane and 610 at 4° from the normal to the ab plane, with a harmonic mean of 21.5. Their band comes within 0.02 eV of that edge at the zone-boundary point k = (0, 0.5, 0), where the gap counts as direct. Their density-of-states mass, with all bands and valleys, is 15.1 mₑ. At the edge's own wavevector, the next band lies 0.04 eV lower. Among the states within 0.1 eV of the edge, that vertical distance falls to about 0.02 eV.", "The remaining notes are on the crystal's structure and ground state.", "Its volume ends 6% smaller than in the measured structure from which it began. The calculation leaves out thermal and zero-point expansion."], "on_the_method": {"known_error": "We have no test on crystals of molecules or on bands as narrow as its electrons' and holes', whose masses depend strongly on the functional, and whose real carriers often hop as small polarons."}}, "run_times": {"this_property": ["r²SCAN+rVV10 single point with band energies, 5 runs (46 atoms, 24 k-points): from 7 s (bands at 1 k-point) to 43 s (bands at 320 k-points) on 16 vCPUs (AMD EPYC), summing to 2.5 min.", "BoltzTraP2, band interpolation and Boltzmann transport (46 atoms, 6 bands, 336 irreducible k-points): 5 s on 4 vCPUs (AMD EPYC).", "Together these used 40 vCPU-minutes."]}}